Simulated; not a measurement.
{"material": "AlN with Be on 2.08% of the cation sites and O on 2.08% of the anion sites, stress-free", "series": ["AlN with 1 X on cation sites and 1 O on anion sites, in a cell of 48 formula units, stress-free: the element X changes", "Wurtzites with 1 Be on cation sites and 1 O on anion sites, in a cell of 48 formula units, stress-free: the host changes", "AlN with n Be on cation sites and n O on anion sites, in a cell of 48 formula units, stress-free: the number n changes"], "method": "Plane-wave PAW DFT in our DFT code, with static nuclei, in a neutral periodic cell of 48 formula units, Al47BeN47O. Structures were searched with the learned potential PET-MAD, which also proposed the steps, and relaxed on r²SCAN+rVV10's forces at the k-point (¼, ¼, ¼). Values in r²SCAN, PBEsol and LDA are each relaxed again in that functional, on its own lattice, and HSE06's are single points on the r²SCAN+rVV10 structures. Energies, gaps and charges are taken on four k-points that include Γ, after a search for lower electronic states, which also tries spin in the main method, and in the others if the gap is narrow. A gap is between the last filled and the first empty level there, a defect's included. The smooth cutoff is centred at 570 eV, or 510 eV in HSE06. The cell's size and c/a are free, and it keeps its hexagonal or cubic shape. The cations are in one fixed quasi-random arrangement. Coordinations are Hoppe's effective ones, with their weighted bond lengths. PET-MAD tried each compensating vacancy or guest anion on each site in turn, separately in each stress-free phase. The layered structure is the wurtzite's own cell, relaxed with each column's mean buckling held at zero, so it needn't be a minimum. Rock salt and zinc blende have a quasi-random arrangement of their own. Two cells' levels are lined up by the mean electrostatic potential at their N atoms. There is no vibrational, surface or interface energy.", "known_errors": ["The checks against measurements give mean differences, for r²SCAN+rVV10 unless another method is named. Our marks were set beforehand. A value's is in brackets, and changes between compositions or stresses have to be within 50% of their size, with 80% going the right way.", "The lattice constant a, against AlScN and GaScN films: 0.8% off on 13 values (mark 1%); the changes are 31% off; 9 of 9 go the right way. This met our marks.", "The ratio c/a, against AlScN, AlBN, GaScN and ZnMgO films: 0.9% off on 20 values (mark 1.5%); the changes are 33% off; 12 of 12 go the right way. This met our marks.", "The HSE06 gap, against AlScN, AlBN, AlYN and ZnMgO films: 12% off on 13 values (mark 10%); the changes are 39% off; 7 of 8 go the right way. This missed our marks.", "The dopant's share past which rock salt is lower than wurtzite, against where it first appears in films: 33% off on 4 values (mark 25%). This missed our marks. It's 49% against 35 to 40% in AlScN, 37% against 58% in ZnMgO, and 19% against 30% in AlCrN.", "Other dopants weren't checked, nor the effects of vacancies or strain.", "VASP's r²SCAN+rVV10 differs by 1% on 7 energies (of 339 meV per formula unit on average).", "In undoped crystals, on 33 energies (of 350 meV per formula unit on average), the differences from the RPA are 3% for r²SCAN+rVV10, 5% for r²SCAN, 9% for PBEsol, 6% for LDA and 4% for HSE06.", "A doped cell's stress-free phases are searched twice, the second time harder. So a lower form may remain.", "Another quasi-random arrangement of the dopants changed 36 energies between phases by 5% on average, and 27 meV per formula unit at most."], "energy_over_the_wurtzite_phase_meV_per_formula_unit": {"layered hexagonal (held flat)": {"r²SCAN+rVV10": 219.9, "r²SCAN": 229.8, "PBEsol": 186.9, "LDA": 183.5, "HSE06": 218.6, "methods_agree_on_the_sign": "yes"}, "rock salt": {"r²SCAN+rVV10": 305.8, "r²SCAN": 346.9, "PBEsol": 213.9, "LDA": 199.1, "HSE06": 296.3, "methods_agree_on_the_sign": "yes"}, "zinc blende": {"r²SCAN+rVV10": 47.7, "r²SCAN": 48.1, "PBEsol": 44.3, "LDA": 44.8, "HSE06": 52.0, "methods_agree_on_the_sign": "yes"}}, "lowest_of_these": {"r²SCAN+rVV10": "wurtzite", "r²SCAN": "wurtzite", "PBEsol": "wurtzite", "LDA": "wurtzite", "HSE06": "wurtzite"}, "changes": {"from": "AlN, stress-free", "the layered hexagonal (held flat) phase's energy over the wurtzite phase's, in meV per formula unit": {"r²SCAN+rVV10": 2.5, "r²SCAN": 2.4, "PBEsol": 2.2, "LDA": 2.3, "HSE06": 2.7, "methods_agree_on_the_sign": "yes"}, "the rock salt phase's energy over the wurtzite phase's, in meV per formula unit": {"r²SCAN+rVV10": 4.9, "r²SCAN": 4.7, "PBEsol": 5.2, "LDA": 5.1, "HSE06": 5.9, "methods_agree_on_the_sign": "yes"}, "the zinc blende phase's energy over the wurtzite phase's, in meV per formula unit": {"r²SCAN+rVV10": -0.2, "r²SCAN": -0.2, "PBEsol": -0.2, "LDA": -0.3, "HSE06": -0.3, "methods_agree_on_the_sign": "too close to tell"}, "the wurtzite phase's gap, in eV": {"r²SCAN+rVV10": -0.03, "r²SCAN": -0.03, "PBEsol": -0.04, "LDA": -0.05, "HSE06": -0.03, "methods_agree_on_the_sign": "too close to tell"}, "the wurtzite phase's last filled and first empty levels, in eV": {"HSE06": [0.0, -0.04]}}, "phases": {"wurtzite": {"search": "PET-MAD relaxed 91 starts, of which 91 kept this phase, and r²SCAN+rVV10 refined 4.", "r²SCAN+rVV10": {"a_A": 3.101, "c_A": 4.961, "c_over_a": 1.6, "mean_u": 0.3811, "least_and_most_buckling_of_a_column_A": [0.58, 0.69], "volume_per_cation_site_A3": 20.65, "by_element": {"Al": {"coordination": 4.0, "bond_A": 1.887, "bader_charge_e": 2.5}, "Be": {"coordination": 3.0, "bond_A": 1.718, "bader_charge_e": 1.73}, "N": {"coordination": 4.0, "bond_A": 1.883, "bader_charge_e": -2.5}, "O": {"coordination": 3.0, "bond_A": 1.853, "bader_charge_e": -1.77}}}, "r²SCAN": {"a_A": 3.104, "c_A": 4.968}, "PBEsol": {"a_A": 3.11, "c_A": 4.971}, "LDA": {"a_A": 3.085, "c_A": 4.932}, "gap_eV": {"r²SCAN+rVV10": 4.86, "r²SCAN": 4.87, "PBEsol": 4.07, "LDA": 4.37, "HSE06": 5.6}, "lowest_sites_found": [{"what": "O", "bonded_sites": ["Al", "Al", "Al", "Be"], "nearest_dopant_A": 1.9}]}, "layered hexagonal (held flat)": {"r²SCAN+rVV10": {"a_A": 3.286, "c_A": 4.128, "c_over_a": 1.256, "mean_u": 0.5, "least_and_most_buckling_of_a_column_A": [0.0, 0.0], "volume_per_cation_site_A3": 19.3, "by_element": {"Al": {"coordination": 4.7, "bond_A": 1.942, "bader_charge_e": 2.53}, "Be": {"coordination": 2.9, "bond_A": 1.782, "bader_charge_e": 1.75}, "N": {"coordination": 4.7, "bond_A": 1.94, "bader_charge_e": -2.53}, "O": {"coordination": 3.9, "bond_A": 1.955, "bader_charge_e": -1.78}}}, "r²SCAN": {"a_A": 3.289, "c_A": 4.134}, "PBEsol": {"a_A": 3.297, "c_A": 4.136}, "LDA": {"a_A": 3.272, "c_A": 4.096}, "gap_eV": {"r²SCAN+rVV10": 4.02, "r²SCAN": 4.04, "PBEsol": 3.32, "LDA": 3.6, "HSE06": 4.76}, "last_filled_and_first_empty_levels'_shifts_from_the_wurtzite_phase_eV": {"HSE06": [1.17, 0.33]}}, "rock salt": {"search": "PET-MAD relaxed 91 starts, of which 91 kept this phase, and r²SCAN+rVV10 refined 13.", "r²SCAN+rVV10": {"a_A": 4.03, "volume_per_cation_site_A3": 16.37, "by_element": {"Al": {"coordination": 6.0, "bond_A": 2.015, "bader_charge_e": 2.55}, "Be": {"coordination": 3.9, "bond_A": 1.873, "bader_charge_e": 1.75}, "N": {"coordination": 6.0, "bond_A": 2.012, "bader_charge_e": -2.55}, "O": {"coordination": 5.3, "bond_A": 2.032, "bader_charge_e": -1.79}}}, "r²SCAN": {"a_A": 4.035}, "PBEsol": {"a_A": 4.041}, "LDA": {"a_A": 4.007}, "gap_eV": {"r²SCAN+rVV10": 5.5, "r²SCAN": 5.48, "PBEsol": 4.51, "LDA": 4.66, "HSE06": 6.08}, "last_filled_and_first_empty_levels'_shifts_from_the_wurtzite_phase_eV": {"HSE06": [0.88, 1.37]}, "lowest_sites_found": [{"what": "O", "bonded_sites": ["Al", "Al", "Al", "Al", "Al", "Be"], "nearest_dopant_A": 2.0}]}, "zinc blende": {"search": "PET-MAD relaxed 91 starts, of which 91 kept this phase, and r²SCAN+rVV10 refined 2.", "r²SCAN+rVV10": {"a_A": 4.359, "volume_per_cation_site_A3": 20.7, "by_element": {"Al": {"coordination": 4.0, "bond_A": 1.888, "bader_charge_e": 2.49}, "Be": {"coordination": 3.0, "bond_A": 1.724, "bader_charge_e": 1.73}, "N": {"coordination": 4.0, "bond_A": 1.885, "bader_charge_e": -2.49}, "O": {"coordination": 3.1, "bond_A": 1.858, "bader_charge_e": -1.76}}}, "r²SCAN": {"a_A": 4.364}, "PBEsol": {"a_A": 4.37}, "LDA": {"a_A": 4.335}, "gap_eV": {"r²SCAN+rVV10": 3.82, "r²SCAN": 3.86, "PBEsol": 3.11, "LDA": 3.16, "HSE06": 4.46}, "last_filled_and_first_empty_levels'_shifts_from_the_wurtzite_phase_eV": {"HSE06": [-0.17, -1.31]}, "lowest_sites_found": [{"what": "O", "bonded_sites": ["Al", "Al", "Al", "Be"], "nearest_dopant_A": 1.9}]}}, "r²SCAN+rVV10_structure_of_the_wurtzite_phase": {"cell_A": [[9.302, 0.0, 0.0], [0.0, 10.741, 0.0], [0.0, 0.0, 9.922]], "fractional_positions": {"Al": "0.9999 0.9996 0.9992; 0.1674 0.2491 0.0000; 0.9999 0.1665 0.2493; 0.1665 0.4155 0.2501; 0.9964 0.9998 0.4992; 0.1698 0.2460 0.5005; 0.0006 0.1663 0.7495; 0.1666 0.4162 0.7498; 0.9998 0.4996 0.9996; 0.1661 0.7503 0.9992; 0.9985 0.6658 0.2495; 0.1650 0.9160 0.2475; 0.9999 0.4984 0.4999; 0.1645 0.7477 0.4992; 0.9996 0.6670 0.7493; 0.1702 0.9185 0.7467; 0.3330 0.9999 0.9998; 0.4992 0.2494 0.0001; 0.3333 0.1638 0.2544; 0.4991 0.4158 0.2498; 0.4996 0.2489 0.4999; 0.3337 0.1654 0.7476; 0.4997 0.4165 0.7499; 0.3328 0.4998 0.9998; 0.4993 0.7508 0.0000; 0.3328 0.6665 0.2493; 0.4967 0.9179 0.2543; 0.3326 0.4999 0.4997; 0.4968 0.7538 0.5004; 0.3330 0.6671 0.7494; 0.4988 0.9174 0.7476; 0.6655 0.9997 0.9998; 0.8331 0.2497 0.9997; 0.6661 0.1663 0.2500; 0.8326 0.4163 0.2498; 0.6643 0.0001 0.4999; 0.8339 0.2495 0.4998; 0.6668 0.1667 0.7500; 0.8332 0.4166 0.7497; 0.6660 0.4998 0.9999; 0.8326 0.7497 0.9995; 0.6649 0.6668 0.2500; 0.8311 0.9161 0.2494; 0.6654 0.5002 0.4998; 0.8310 0.7493 0.4998; 0.6657 0.6667 0.7498; 0.8335 0.9164 0.7495", "Be": "0.3633 0.0151 0.5135", "N": "0.9990 0.9993 0.1912; 0.1675 0.2487 0.1916; 0.0012 0.1647 0.4402; 0.1668 0.4146 0.4411; 0.0012 0.9991 0.6884; 0.1667 0.2498 0.6911; 0.0000 0.1661 0.9407; 0.1664 0.4161 0.9410; 0.9997 0.4993 0.1907; 0.1654 0.7499 0.1911; 0.9983 0.6657 0.4406; 0.0000 0.5001 0.6908; 0.1662 0.7513 0.6884; 0.9998 0.6666 0.9404; 0.1667 0.9167 0.9390; 0.3304 0.9987 0.1911; 0.4987 0.2489 0.1915; 0.3353 0.1599 0.4447; 0.4990 0.4163 0.4407; 0.3348 0.0007 0.6837; 0.5006 0.2503 0.6910; 0.3333 0.1659 0.9397; 0.4994 0.4164 0.9411; 0.3327 0.4999 0.1909; 0.4987 0.7511 0.1916; 0.3311 0.6680 0.4402; 0.4936 0.9212 0.4447; 0.3329 0.5003 0.6907; 0.4994 0.7499 0.6911; 0.3325 0.6668 0.9407; 0.4991 0.9169 0.9396; 0.6645 0.9995 0.1912; 0.8331 0.2496 0.1907; 0.6675 0.1668 0.4408; 0.8327 0.4163 0.4408; 0.6675 0.0001 0.6910; 0.8340 0.2497 0.6908; 0.6664 0.1665 0.9411; 0.8329 0.4165 0.9408; 0.6658 0.4998 0.1910; 0.8322 0.7494 0.1906; 0.6636 0.6675 0.4410; 0.8314 0.9160 0.4405; 0.6664 0.5000 0.6908; 0.8327 0.7498 0.6907; 0.6658 0.6666 0.9410; 0.8331 0.9166 0.9407", "O": "0.1494 0.9081 0.4339"}}, "run_times": ["one phase's search with PET-MAD, and its r²SCAN+rVV10 relaxations in our DFT code, 6 runs (96 atoms): 169 to 481 s each on 8 vCPUs (AMD EPYC, Intel Xeon).", "one route's r²SCAN+rVV10 relaxations and elastic bands in our DFT code, with starts and steps from PET-MAD (96 atoms): 480 s on 8 vCPUs (AMD EPYC).", "r²SCAN+rVV10 single points in our DFT code, with a search for lower electronic states and Bader charges (96 atoms): 454 s on 8 vCPUs (Intel Xeon).", "the phases, bands and saddle relaxed again in r²SCAN, in our DFT code, with steps from PET-MAD (96 atoms): 415 s on 8 vCPUs (Intel Xeon).", "r²SCAN single points in our DFT code, with a search for lower electronic states (96 atoms): 103 s on 8 vCPUs (Intel Xeon).", "the phases, bands and saddle relaxed again in PBEsol, in our DFT code, with steps from PET-MAD (96 atoms): 258 s on 8 vCPUs (AMD EPYC).", "PBEsol single points in our DFT code, with a search for lower electronic states (96 atoms): 44 s on 8 vCPUs (AMD EPYC).", "the phases, bands and saddle relaxed again in LDA, in our DFT code, with steps from PET-MAD (96 atoms): 595 s on 8 vCPUs (Intel Xeon).", "LDA single points in our DFT code, with a search for lower electronic states (96 atoms): 35 s on 8 vCPUs (AMD EPYC).", "HSE06 single points in our DFT code, with a search for lower electronic states (96 atoms): 30 s on one H100."]}